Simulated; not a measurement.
{"formula": "C9H12O8Zn", "space_group": "P-1", "property": "spin–orbit splittings at the band edges", "method": {"name": "r²SCAN with spin–orbit coupling", "program": "dft", "known_error": "In our tests on 11 semiconductors with no atom heavier than tellurium, r²SCAN's split-off energies were typically 5% under the measured ones (in Carrier and Wei, arXiv:cond-mat/0403409), while its gaps are usually too narrow, and its spin splittings have had only one test against measurement (Sakano et al., arXiv:1205.3005)."}, "notes": ["The bands, and so the gap, were made self-consistent with spin–orbit coupling, with no atom moved.", "The crystal has an inversion, which with time reversal keeps every level twofold, so no band's spins are split.", "Coordinates of k are in the reciprocal axes of the conventional cell.", "The remaining notes are on the crystal's structure and ground state.", "The gap in r²SCAN+rVV10 is typically 20 to 30% too narrow, by our tests."], "values": {"r²SCAN_gap_without_the_coupling_eV": 2.86, "r²SCAN_gap_with_the_coupling_eV": 2.86, "valence_top_at": "zone-boundary point k = (0.5, −0.5, 0.5)", "conduction_bottom_at": "zone-boundary point k = (0.5, 0, −0.5)", "valence_spin_splitting_meV": 0, "valence_spin_splitting_coefficient_α_eV_Å": 0, "conduction_spin_splitting_meV": 0, "conduction_spin_splitting_coefficient_α_eV_Å": 0}, "structure": {"cell": {"a": 7.483, "b": 8.412, "c": 9.613, "alpha": 112.22, "beta": 91.31, "gamma": 102.51}, "sites": [["Zn", "2i", 0.0944, 0.3952, 0.1149], ["H", "2i", 0.1284, 0.3673, 0.5445], ["H", "2i", 0.1784, 0.9045, 0.0086], ["H", "2i", 0.1715, 0.6925, 0.6141], ["H", "2i", 0.2321, 0.0051, 0.7324], ["H", "2i", 0.2625, 0.7446, 0.917], ["H", "2i", 0.3121, 0.9121, 0.2681], ["H", "2i", 0.3578, 0.5959, 0.5421], ["H", "2i", 0.3737, 0.6605, 0.2797], ["H", "2i", 0.404, 0.8128, 0.6884], ["H", "2i", 0.4507, 0.5116, 0.1579], ["H", "2i", 0.4327, 0.237, 0.0735], ["H", "2i", 0.454, 0.6739, 0.0272], ["C", "2i", 0.12, 0.306, 0.7981], ["C", "2i", 0.1752, 0.2504, 0.5321], ["C", "2i", 0.1802, 0.1984, 0.6525], ["C", "2i", 0.2214, 0.2056, 0.2651], ["C", "2i", 0.2259, 0.1485, 0.3942], ["C", "2i", 0.2334, 0.0439, 0.637], ["C", "2i", 0.2762, -0.0069, 0.3764], ["C", "2i", 0.278, 0.9399, 0.4973], ["C", "2i", 0.3132, 0.7185, 0.587], ["O", "2i", 0.0222, 0.4081, 0.7931], ["O", "2i", 0.1506, 0.7895, 0.9222], ["O", "2i", 0.1754, 0.35, 0.2911], ["O", "2i", 0.1704, 0.2846, 0.9149], ["O", "2i", 0.2648, 0.1129, 0.1397], ["O", "2i", 0.3244, 0.7839, 0.4692], ["O", "2i", 0.3692, 0.5929, 0.1711], ["O", "2i", 0.4568, 0.6736, 0.9253]], "relaxed_in": "r²SCAN+rVV10", "starting_structure": "a measured one from the Crystallography Open Database"}, "ground_state": {"method": "r²SCAN+rVV10", "program": "dft", "energy_above_hull_meV_per_atom": 140, "magnetic_order": "none"}, "notes_on_the_results": {"notes": ["Without the coupling, neither edge is a threefold level that lies clear of the other bands, so no split-off energy is given."]}, "run_times": {"this_property": ["r²SCAN single point, 2 runs (60 atoms): 9 s (18 k-points) and 24 s (80 k-points) on 16 vCPUs (AMD EPYC).", "r²SCAN single point with band energies, 3 runs (60 atoms, 18 k-points): from 15 s (bands at 30 k-points) to 28 s (bands at 108 k-points) on 16 vCPUs (AMD EPYC), summing to 61 s.", "r²SCAN+SOC single point with band energies (60 atoms, 18 k-points, with a search for the band edges over many further k-points): 30 s on 16 vCPUs (AMD EPYC).", "Together these used 33 vCPU-minutes."]}}